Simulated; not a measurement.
{"formula": "C20H14N6PdS4", "space_group": "P-1", "property": "refractive index and optical absorption", "method": {"name": "r²SCAN+rVV10 by independent particles, moved to HSE06's gap, without excitons, local fields, phonons or spin–orbit coupling", "program": "dft", "known_error": "In our tests on three crystals of molecules or rare-gas atoms the refractive index was 6 to 9% too high, partly because their relaxed cells are denser than the measured ones."}, "notes": ["The onsets rest on HSE06's gap, which is too narrow in such crystals, and leave out excitons, which lower a real edge and so take back much of that error, or reverse it. In our two tests, that gap lay 0.3 and 0.4 eV above the measured edge of absorption.", "Coordinates of k are in the reciprocal axes of the conventional cell."], "caution": "The crystal's structure or ground state is in some doubt; see the notes after the results.", "values": {"refractive_index_at_long_wavelengths": 2.17, "electronic_permittivity": 4.69, "refractive_index_at_589_nm": 2.61, "refractive_index_at_589_nm_by_polarisation": {"at 31° from b": 1.67, "at 29° from c": 2.88, "at 41° from a": 3.07}, "birefringence_at_long_wavelengths": 0.6, "birefringence_at_589_nm": 1.393, "abbe_number": null, "onset_of_direct_absorption_at_1_per_μm_eV": 1.2, "onset_above_band_gap_eV": 0.12, "onset_of_direct_absorption_at_10_per_μm_eV": 1.24, "direct_absorption_at_589_nm_per_μm": 0.7, "efficiency_of_an_ideal_solar_cell_0.5_μm_thick_by_direct_absorption_percent": 12.1}, "structure": {"cell": {"a": 6.357, "b": 7.414, "c": 11.079, "alpha": 87.32, "beta": 82.73, "gamma": 84.46}, "sites": [["Pd", "1a", 0, 0, 0], ["C", "2i", 0.0358, 0.5403, 0.1632], ["C", "2i", 0.0584, 0.4616, 0.944], ["C", "2i", 0.0752, 0.3835, 0.7338], ["C", "2i", 0.0892, 0.8172, 0.6102], ["C", "2i", 0.1062, 0.8656, 0.7301], ["C", "2i", 0.2685, 0.3841, 0.9408], ["C", "2i", 0.295, 0.8216, 0.7784], ["C", "2i", 0.3742, 0.311, 0.836], ["C", "2i", 0.4, 0.2409, 0.6221], ["C", "2i", 0.4672, 0.7201, 0.7125], ["N", "2i", 0.0782, 0.7747, 0.5119], ["N", "2i", 0.278, 0.3118, 0.7342], ["N", "2i", 0.3908, 0.3697, 0.337], ["H", "2i", 0.0067, 0.3779, 0.6495], ["H", "2i", 0.1962, 0.4822, 0.1707], ["H", "2i", 0.2893, 0.2039, 0.5623], ["H", "2i", 0.3535, 0.3747, 0.0196], ["H", "2i", 0.4939, 0.3465, 0.5782], ["H", "2i", 0.4932, 0.8753, 0.354], ["H", "2i", 0.4633, 0.75, 0.1704], ["S", "2i", 0.1176, 0.0309, 0.186], ["S", "2i", 0.3318, 0.8772, 0.924]], "relaxed_in": "r²SCAN+rVV10", "starting_structure": "a measured one from the Crystallography Open Database"}, "ground_state": {"method": "r²SCAN+rVV10", "program": "dft", "energy_above_hull_meV_per_atom": 277, "magnetic_order": "none"}, "notes_on_the_results": {"notes": ["Every transition is moved up by 0.58 eV, which makes the least direct gap 1.20 eV, as in HSE06. The band gap in HSE06 is 1.08 eV, and without phonons nothing is absorbed between the two.", "The transition across r²SCAN+rVV10's least direct gap, at a point near k = (0.17, 0.04, −0.45), is weak: its Kane energy 2|p|²/m is 0.06 eV, as a mean over polarisations. The first transition at that point whose mean Kane energy is 1 eV or more lies 2.98 eV higher. But absorption is strong just above that gap, so the transition across the least direct gap doesn't describe the edge.", "Some polarisation reaches 1 per μm at 1.20 eV, and each has done so by 2.50 eV. But they don't all reach it at once until 3.09 eV.", "Up to 8 eV, the mean ε₂, smoothed by 0.1 eV, has 6 peaks, of which the lowest in energy and the most prominent are 2.8 at 2.3 eV, 3.8 at 3.7 eV, 8.0 at 4.4 eV and 4.1 at 7.8 eV.", "Light of 589 nm lies above the direct gap, so the index there is the real part of a complex one, which we haven't tested and which can change fast with the wavelength. The mean index doesn't rise from 656 nm to 486, where it is 2.30 and 1.83, so it has no Abbe number.", "Sunlight (AM1.5G) offers 44.5 mA/cm² above the band gap of 1.08 eV, of which a film 500 nm thick on a mirror, with no reflection at its front, absorbs 17.2 by direct transitions. With only the radiative loss of a perfect absorber with that gap, a film's efficiency would be 12.1%.", "The remaining notes are on the crystal's structure and ground state.", "Its volume ends 6% smaller than in the measured structure from which it began. The calculation leaves out thermal and zero-point expansion.", "In our tests on crystals of molecules, so narrow a gap in r²SCAN+rVV10 was typically 25 to 40% narrower than HSE06's."]}, "run_times": {"this_property": ["HSE06 single point with band energies (45 atoms, 32 k-points, bands at 5 k-points): 41 s on 32 vCPUs (Intel Xeon).", "r²SCAN+rVV10 single point with independent-particle optics (45 atoms, 72 k-points, 206 bands, k·p interpolation between the k-points): 47 s on 16 vCPUs (AMD EPYC).", "r²SCAN+rVV10 single point with independent-particle optics (45 atoms, 72 k-points, 1 k-point for the optics, 61 empty bands): 44 s on 16 vCPUs (AMD EPYC).", "Together these used 46 vCPU-minutes."]}}